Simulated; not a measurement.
{"formula": "Mn3Fe2O8", "space_group": "C2/m", "property": "refractive index and optical absorption", "method": {"name": "r²SCAN+U by independent particles, moved to HSE06's gap, without excitons, local fields, phonons or spin–orbit coupling", "program": "dft", "known_error": "We have no test on magnets, and in our tests on 54 other crystals with direct gaps over 1.2 eV, it missed the refractive index measured below the gap by 3% on average."}, "notes": ["HSE06 can hold up moments and open a false gap in a compound that is really a metal, as many with one d electron or a mixed valence are.", "The onsets share the error of HSE06's gap. In our tests on 44 magnetic insulators of 3d metals, HSE06 missed the measured gap, mostly an edge of absorption, by 0.7 eV on average, and was usually too wide.", "Coordinates of k are in the reciprocal axes of the conventional cell.", "The remaining notes are on the crystal's structure and ground state.", "In our tests on oxides, the gap in r²SCAN with a U missed measured ones by 0.5 eV on average, and was about as often too wide as too narrow.", "r²SCAN+U can choose the wrong magnetic order, or give one to a crystal that really has none."], "caution": "Some of these results are doubtful; see the notes after them.", "structure": {"cell": {"a": 9.936, "b": 5.691, "c": 4.916, "beta": 102.58}, "sites": [["Mn", "2a", 0, 0, 0], ["Mn", "4h", 0, 0.2553, 0.5], ["Fe", "4i", 0.2888, 0, 0.8884], ["O", "4i", 0.0998, 0, 0.3739], ["O", "4i", 0.3958, 0, 0.5984], ["O", "8j", 0.1135, 0.2263, 0.8698]], "relaxed_in": "r²SCAN+U (U = 1.7 eV on Mn and 2.5 eV on Fe)", "starting_structure": "a calculated one from the Alexandria database"}, "values": {"refractive_index_at_long_wavelengths": 2.86, "electronic_permittivity": 8.18, "refractive_index_at_589_nm": 2.38, "refractive_index_at_589_nm_by_polarisation": {"at 29° from a": 2.29, "along b": 2.33, "at 41° from c": 2.6}, "birefringence_at_long_wavelengths": 0.731, "birefringence_at_589_nm": 0.312, "abbe_number": null, "onset_of_direct_absorption_at_1_per_μm_eV": 1.13, "onset_above_band_gap_eV": 0.12, "onset_of_direct_absorption_at_10_per_μm_eV": 1.21, "direct_absorption_at_589_nm_per_μm": 13, "efficiency_of_an_ideal_solar_cell_0.5_μm_thick_by_direct_absorption_percent": 27.6}, "ground_state": {"method": "r²SCAN+U", "program": "dft", "energy_above_hull_meV_per_atom": 73, "magnetic_order": "ferrimagnetic"}, "notes_on_the_results": {"notes": ["Every transition is moved up by 0.58 eV, which makes the least direct gap 1.11 eV, as in HSE06. The band gap in HSE06 is 1.01 eV, and without phonons nothing is absorbed between the two.", "The transition across r²SCAN+U's least direct gap, at a point near k = (0.17, 0.44, 0.37), is weak: its Kane energy 2|p|²/m is 0.04 eV, as a mean over polarisations. No transition at that point up to 3.0 eV higher has a mean Kane energy of 1 eV. But absorption is strong just above that gap, so the transition across the least direct gap doesn't describe the edge.", "The polarisations' onsets lie close together: their spread, from where one reaches 1 per μm to where all do, is 0.04 eV.", "Up to 8 eV, the mean ε₂, smoothed by 0.1 eV, has peaks of 6.8 at 1.3 eV and 8.4 at 4.8 eV.", "Light of 589 nm lies above the direct gap, so the index there is the real part of a complex one, which we haven't tested and which can change fast with the wavelength. The mean index rises by 0.0071 from 656 to 486 nm, for an Abbe number of 195.6, which doesn't count, since the crystal absorbs at or near those wavelengths.", "Sunlight (AM1.5G) offers 47.9 mA/cm² above the band gap of 1.01 eV, of which a film 500 nm thick on a mirror, with no reflection at its front, absorbs 42.1 by direct transitions. With only the radiative loss of a perfect absorber with that gap, a film's efficiency would be 27.6%. That is as uncertain as the absorption near the edge.", "The shift exceeds the gap that it corrects, so the strength of the absorption near the edge is uncertain. Where that absorption is strong, the index is uncertain too, even at long wavelengths. In a magnet one shift for all transitions is crude, and those within an ion's own shell, which colour many such crystals, are missing.", "The remaining notes are on the crystal's structure and ground state.", "Another structure of this formula, one built by analogy with a form of Co₂Mn₃O₈, in space group Pmn2_1, lies 30 meV per atom below the crystal."]}, "run_times": {"this_property": ["HSE06 single point with band energies, 2 runs (13 atoms, 50 k-points, bands at 11 k-points, spin-polarised): 38 to 50 s each on 16 vCPUs (AMD EPYC).", "PBEsol+U single point, 2 runs (13 atoms, 24 k-points, spin-polarised): 7 to 8 s each on 4 vCPUs (Intel Xeon).", "PBEsol+U search for the lowest filling of the orbitals (13 atoms, 24 k-points, spin-polarised, light settings): 2.9 min on 4 vCPUs (Intel Xeon).", "r²SCAN+U single point with independent-particle optics (13 atoms, 300 k-points, 121 bands, k·p interpolation between the k-points, spin-polarised): 48 s on 16 vCPUs (AMD EPYC).", "r²SCAN+U single point with independent-particle optics (13 atoms, 300 k-points, 1 k-point for the optics, 42 empty bands, spin-polarised): 37 s on 16 vCPUs (AMD EPYC).", "Together these used 59 vCPU-minutes."]}}